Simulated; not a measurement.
{"material": "amorphous Ge₅₀Ti₂₆Zr₂₄ oxide", "family": "optical oxide films and glasses", "design": {"base": "Ge", "second": "Ti", "second_percent": 26, "third": "Zr", "third_percent": 24, "fourth": null, "fourth_percent": 0}, "nominal_atomic_percent": {"Ge": 16.67, "O": 66.67, "Ti": 8.67, "Zr": 8.0}, "method": "One cell of this glass, which learned potentials quenched from the melt and DFT then relaxed. One cell's values scatter about the glass's. Springs kept the hot anions from pairing. So fast a quench leaves more disorder than a real glass has, and the composition may really crystallise or unmix. VASP then calculated the cells in r²SCAN+rVV10 at one k-point, without spin. A cell counts as relaxed if no force is over 0.15 eV/Å. A learned potential proposes how the ions follow a strain or a field, and directions in which it slides are pinned. That can leave one cell's modulus a fifth too high. The moduli are Voigt's averages, an upper bound. Neighbours are counted within 1.32 times the cation's usual distance to its three nearest anions, and their means are over the cations. The mean bond length averages each kind of bond's median. The formation energy is from the elements' crystals and molecules, whose runs had their own cutoff and k-meshes, with no correction. The electrons' responses are plain r²SCAN's. The spectrum is of independent electrons on a finer mesh, with the empty bands raised by HSE06's shift. Tauc's line is fitted where α is 30,000 to 200,000 per cm, and no gap is given where it ends well below the cells' lowest transitions. The index is at 633 nm, from ε∞ in a finite field, with that spectrum's dispersion.", "check_against_measurements": {"summary": "Against measurements on dense films and bulk glasses of oxides and oxynitrides, this method's mean error, and its root-mean-square error in a change, were: density 1% low and 5% (45 cases); Young's modulus 18% low and 21% (29 cases); index 1% high and 3% (34 cases); dielectric constant κ 3% low and 37% (76 cases); Tauc gap 13% low and 23% (31 cases, and 1 with no value). Over amorphous materials of all sorts, they were 1% high and 2% for 50 bond lengths, and 1% high and 13% for 53 coordination numbers. No formation energy or thermal conductivity was compared.", "properties": {"density": {"bar": "met", "least_change_taken_as_resolved": "12%"}, "Young's modulus": {"bar": "missed, with an error in a change of 21% (23% among films), against a bar of 11% and 64% for predicting no change", "least_change_taken_as_resolved": "26%"}, "refractive index": {"bar": "missed, with an error in a change of 4.1% among films, against a bar of 3.5% and 19% for predicting no change", "least_change_taken_as_resolved": "7%"}, "dielectric constant κ": {"bar": "missed, with an error in a change of 37% (45% among films), against a bar of 15% and 90% for predicting no change", "least_change_taken_as_resolved": "57%"}, "Tauc gap": {"bar": "missed, with an error in a change of 23%, against a bar of 9% and 39% for predicting no change", "least_change_taken_as_resolved": "26%"}, "mean bond length": {"bar": "missed, with an error in a change of 2.7% among films, against a bar of 2% and 22% for predicting no change", "least_change_taken_as_resolved": "4%"}, "mean coordination number": {"bar": "missed, with an error in a change of 13% (15% among films), against a bar of 10% and 69% for predicting no change", "least_change_taken_as_resolved": "17%"}}}, "atoms_in_the_cell": {"Ge": 17, "O": 68, "Ti": 9, "Zr": 8}, "density_g_per_cm3": 4.26, "youngs_modulus_gpa": 83.86, "mean_coordination": 4.882, "mean_bond_length_angstrom": 1.916, "formation_energy_ev_per_atom": -2.573, "static_dielectric_constant": 13.738, "refractive_index": 1.96, "tauc_gap_ev": 4.626, "bulk_modulus_gpa": 67.638, "shear_modulus_gpa": 32.42, "electronic_dielectric_constant": 3.708, "hse06_gap_between_levels_at_gamma_ev": 4.167, "failures": [], "structure_from_the_learned_potential": {"cubic_cell_side_angstrom": 11.094, "positions_angstrom": {"Ge": [[3.748, 8.695, 4.542], [7.091, 9.95, 2.067], [2.507, 6.352, 0.693], [7.738, 1.585, 6.588], [7.418, 3.052, 1.011], [8.823, 5.813, 8.225], [6.579, 7.662, 3.375], [4.479, 0.302, 1.333], [0.959, 9.636, 4.049], [3.075, 2.394, 7.438], [3.409, 6.191, 6.471], [3.153, 0.572, 4.198], [10.382, 10.136, 8.449], [0.641, 2.022, 8.455], [3.133, 3.811, 4.301], [1.258, 8.239, 9.826], [4.026, 8.657, 10.653]], "O": [[1.445, 2.455, 6.667], [1.937, 5.701, 2.136], [5.712, 10.925, 2.47], [7.339, 5.54, 6.207], [3.153, 0.559, 2.431], [0.611, 6.731, 4.437], [5.785, 4.646, 9.364], [3.569, 2.168, 4.826], [1.499, 0.176, 4.48], [0.446, 0.291, 8.133], [2.339, 2.713, 0.758], [6.371, 2.648, 6.57], [8.675, 4.097, 0.293], [7.582, 6.931, 8.689], [7.33, 6.313, 0.156], [8.392, 1.455, 8.257], [4.941, 1.834, 0.668], [2.912, 8.493, 9.313], [3.939, 5.124, 5.138], [2.284, 2.3, 9.03], [10.803, 0.825, 1.505], [1.816, 6.007, 7.132], [11.002, 9.398, 2.692], [7.692, 1.915, 10.723], [5.382, 7.583, 10.221], [10.429, 3.05, 7.799], [5.82, 0.545, 8.601], [3.78, 5.202, 0.14], [1.415, 4.068, 4.415], [10.014, 6.184, 1.797], [7.302, 9.228, 3.799], [4.934, 7.589, 3.916], [7.528, 6.262, 3.61], [11.02, 3.654, 1.744], [4.035, 3.81, 7.386], [8.018, 4.211, 8.213], [4.237, 10.325, 11.06], [9.862, 4.714, 4.59], [7.038, 10.037, 0.196], [10.932, 2.347, 10.158], [0.533, 9.186, 5.667], [9.533, 10.56, 9.948], [0.16, 8.508, 8.456], [6.913, 8.361, 6.215], [9.27, 10.737, 4.595], [0.823, 9.45, 10.97], [9.817, 5.435, 9.66], [8.942, 2.14, 5.459], [3.025, 7.838, 5.88], [4.24, 10.395, 4.936], [2.459, 8.92, 3.412], [1.233, 6.64, 10.587], [9.917, 6.05, 6.911], [8.639, 10.741, 1.978], [4.871, 9.295, 7.589], [9.271, 7.82, 5.22], [3.679, 0.821, 7.049], [3.926, 3.789, 2.751], [7.859, 2.369, 2.519], [6.586, 8.231, 1.663], [3.372, 7.844, 0.962], [10.936, 2.069, 3.978], [5.987, 4.111, 0.92], [6.988, 0.031, 6.164], [9.202, 9.836, 7.232], [4.948, 6.408, 7.331], [9.119, 8.069, 0.024], [7.115, 9.226, 9.018]], "Ti": [[8.632, 6.066, 5.111], [8.448, 9.477, 5.567], [0.548, 2.348, 0.84], [3.968, 3.388, 1.037], [5.661, 5.566, 10.772], [6.161, 7.985, 7.701], [9.187, 6.08, 0.269], [5.206, 10.959, 7.046], [7.321, 8.229, 10.607]], "Zr": [[0.424, 7.304, 6.244], [0.231, 5.309, 3.078], [7.427, 0.1, 9.605], [10.851, 3.136, 5.579], [9.083, 3.102, 9.524], [6.005, 4.438, 7.32], [10.328, 9.991, 0.934], [9.326, 1.193, 3.364]]}}, "structure_relaxed_by_dft": {"cubic_cell_side_angstrom": 11.074, "positions_angstrom": {"Ge": [[3.703, 8.607, 4.568], [7.042, 9.97, 2.081], [2.516, 6.321, 0.694], [7.723, 1.604, 6.552], [7.437, 3.068, 1.006], [8.845, 5.866, 8.186], [6.542, 7.639, 3.352], [4.436, 0.307, 1.295], [0.92, 9.593, 4.09], [3.116, 2.423, 7.42], [3.423, 6.043, 6.506], [3.157, 0.534, 4.19], [10.361, 10.115, 8.419], [0.682, 2.015, 8.441], [3.162, 3.785, 4.252], [1.216, 8.181, 9.826], [4.004, 8.632, 10.584]], "O": [[1.483, 2.437, 6.659], [1.974, 5.663, 2.153], [5.682, 10.986, 2.454], [7.336, 5.603, 6.157], [3.104, 0.517, 2.41], [0.525, 6.711, 4.458], [5.85, 4.586, 9.36], [3.587, 2.141, 4.788], [1.509, 0.139, 4.523], [0.477, 0.277, 8.136], [2.3, 2.725, 0.769], [6.37, 2.694, 6.532], [8.678, 4.127, 0.26], [7.555, 6.922, 8.666], [7.32, 6.328, 0.182], [8.391, 1.482, 8.224], [4.89, 1.829, 0.584], [2.86, 8.418, 9.271], [3.97, 5.103, 5.086], [2.332, 2.306, 9.022], [10.76, 0.813, 1.508], [1.825, 5.872, 7.163], [10.95, 9.376, 2.719], [7.712, 1.932, 10.699], [5.373, 7.557, 10.169], [10.45, 3.057, 7.781], [5.864, 0.567, 8.546], [3.789, 5.186, 0.104], [1.443, 4.063, 4.4], [10.049, 6.215, 1.77], [7.218, 9.225, 3.8], [4.905, 7.524, 3.917], [7.531, 6.252, 3.529], [10.936, 3.628, 1.762], [4.031, 3.886, 7.35], [8.071, 4.245, 8.145], [4.217, 10.304, 10.993], [9.854, 4.676, 4.551], [7.007, 10.063, 0.216], [10.922, 2.346, 10.137], [0.485, 9.142, 5.71], [9.528, 10.551, 9.932], [0.122, 8.459, 8.447], [6.786, 8.467, 6.265], [9.252, 10.719, 4.603], [0.815, 9.404, 10.972], [9.837, 5.51, 9.626], [8.938, 2.153, 5.429], [2.984, 7.715, 5.906], [4.222, 10.309, 4.95], [2.404, 8.832, 3.445], [1.209, 6.579, 10.588], [9.932, 6.083, 6.859], [8.614, 10.723, 2.003], [4.796, 9.29, 7.748], [9.103, 7.837, 5.183], [3.737, 0.854, 7.017], [3.962, 3.757, 2.705], [7.88, 2.397, 2.517], [6.519, 8.247, 1.649], [3.372, 7.828, 0.94], [10.976, 2.033, 3.973], [5.994, 4.109, 0.917], [6.963, 0.06, 6.111], [9.127, 9.853, 7.249], [4.955, 6.382, 7.342], [9.085, 8.094, 0.051], [7.088, 9.224, 9.052]], "Ti": [[8.638, 6.067, 5.04], [8.365, 9.498, 5.565], [0.518, 2.334, 0.858], [3.943, 3.376, 0.986], [5.684, 5.544, 10.751], [6.102, 7.99, 7.755], [9.187, 6.089, 0.257], [5.207, 10.892, 7.048], [7.278, 8.249, 10.643]], "Zr": [[0.53, 7.251, 6.29], [0.235, 5.298, 3.063], [7.451, 0.119, 9.589], [10.865, 3.122, 5.556], [9.093, 3.112, 9.47], [6.063, 4.475, 7.308], [10.293, 9.947, 0.95], [9.333, 1.192, 3.36]]}}, "run_times": ["melt and quench on the learned potential PET-MAD-S 1.6 (with VASP's single points, to correct its pressure), 6 runs (99 to 102 atoms): 8,403 to 11,179 s each on 4 vCPUs (AMD EPYC).", "r²SCAN+rVV10 relaxation in VASP, 6 runs (99 to 102 atoms): 1,103 to 3,698 s each on 16 vCPUs (AMD EPYC, Intel Xeon).", "r²SCAN response to a field in VASP, 4 runs (99 to 102 atoms): 1,884 to 4,055 s each on 16 vCPUs (AMD EPYC, Intel Xeon).", "r²SCAN+rVV10 force constants in VASP, 4 runs (99 to 102 atoms): 1,191 to 3,070 s each on 16 vCPUs (AMD EPYC).", "r²SCAN+rVV10 elastic constants in VASP, 6 runs (99 to 102 atoms): 2,090 to 5,204 s each on 16 vCPUs (AMD EPYC, Intel Xeon).", "HSE06 levels in VASP, 4 runs (99 to 102 atoms): 200 to 541 s each on 16 vCPUs (AMD EPYC, Intel Xeon).", "r²SCAN optical spectrum in VASP, 4 runs (99 to 102 atoms): 843 to 1,337 s each on 16 vCPUs (AMD EPYC, Intel Xeon)."]}